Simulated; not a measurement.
{"formula": "Mn2AuGe2", "space_group": "Pmma", "property": "Mössbauer parameters", "of": {"nucleus": "197Au"}, "method": {"name": "r²SCAN", "program": "dft", "known_error": "Those of linear gold(I) were 11 to 38% too small, and those of square-planar gold(III) up to 1.9 mm/s off, most of all where the measured one is near zero. These runs use the DFT code's usual PAW data, as the ground state did."}, "notes": ["The hyperfine field rests on the calculated magnetic order, leaves out its orbital and dipolar parts, which can be as large, and isn't given as a value. It has hardly been tested at this nucleus, and may be several times off.", "Spin–orbit coupling is left out, which can move the gradients at and beside Au. In our tests it moved some heavy elements' by next to nothing, and Bi's in Bi₂Se₃ by over half.", "The gradients are those of the magnetic state, whose order, uneven filling of the orbitals or slight distortion can give a site a gradient or an asymmetry that the structure's symmetry forbids.", "Where the asymmetry is near 1, the signs and Vzz's axis say little.", "The remaining notes are on the crystal's structure and ground state.", "r²SCAN can give a metal moments that are too large, or that the real one lacks, and can choose the wrong order.", "r²SCAN's large moments on Mn made several metals' volumes over 5% too large in our tests."], "caution": "The crystal's structure or ground state is in some doubt; see the notes after the results.", "structure": {"cell": {"a": 5.356, "b": 4.19, "c": 7.284}, "sites": [["Mn", "2a", 0, 0, 0], ["Mn", "2e", 0.25, 0, 0.3275], ["Au", "2d", 0, 0.5, 0.5], ["Ge", "2e", 0.25, 0, 0.6978], ["Ge", "2f", 0.25, 0.5, 0.0953]], "relaxed_in": "r²SCAN", "starting_structure": "a calculated one from the Open Quantum Materials Database"}, "values": {"sites": {"Au": {"isomer_shift_mm_per_s": null, "quadrupole_splitting_mm_per_s": 2.1, "Vzz_1e21_V_per_m2": 17.4, "asymmetry": 0.95, "Vzz_axis": "at 84° to its shortest bond (to Au)", "contact_hyperfine_field_T": null}}}, "ground_state": {"method": "r²SCAN", "program": "dft", "energy_above_hull_meV_per_atom": 132, "magnetic_order": "ferrimagnetic"}, "notes_on_the_results": {"notes": ["The parameters are for atoms at rest. Velocities are for the γ ray of 77.3 keV. The splitting has the sign of eQVzz, for the ground level's tabulated quadrupole moment Q of +547 mb (Stone, IAEA, INDC(NDS)-0833, 2021).", "At Au the isomer shift comes out as +2.02 mm/s.", "At Au the calculation gives a contact hyperfine field of +19.5 T, counted as positive along the crystal's net spin moment.", "By Löwdin's projections in the DFT code, Au's d orbitals hold 9.64 electrons, and dxy + dx²−y² − (dxz + dyz)/2 − dz² is −0.05, with z along the axis of Vzz. These counts move charge from anions to cations, so they compare only between sites with like neighbours, and to about 0.03 electron. A positive imbalance makes Vzz more positive, but uneven p orbitals, which aren't counted, often outweigh it.", "The isomer shift is against a source in Pt, from the density at the nucleus by a straight line that is fitted to the measured shifts of 12 sites. It misses those by nearly a fifth of their range, so the shift isn't given as a value.", "The remaining notes are on the crystal's structure and ground state.", "In its magnetic order, a distortion shifts atoms by up to 0.03 Å, which is averaged out in the structure that is given."]}, "run_times": {"this_property": ["r²SCAN single point with electric field gradients (10 atoms, 2,464 k-points, spin-polarised): 1.9 min on 16 vCPUs (Intel Xeon).", "r²SCAN single point with electric field gradients on a coarser k-mesh as a check (10 atoms, 1,176 k-points, spin-polarised): 85 s on 16 vCPUs (Intel Xeon).", "r²SCAN single point (10 atoms, 540 k-points, spin-polarised): 1.8 min on 16 vCPUs (Intel Xeon).", "Together these used 82 vCPU-minutes."]}}